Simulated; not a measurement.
{"formula": "Tl3TeO3F3", "space_group": "R3m", "property": "band gap", "method": {"name": "HSE06, without phonons or spin–orbit coupling, but for the values that name the coupling", "program": "dft", "known_error": "In our tests on 150 semiconductors to which it gave 1 to 4 eV, HSE06 missed the measured gap by 0.3 eV on average, and was up to about 1 eV too narrow in ionic ones."}, "notes": ["HSE06's band edges were sought on its k-mesh, at points where the ground state's bands lie at or near their edges, and where its own levels pointed to a narrower gap. So a place that symmetry doesn't fix is usually taken from those bands, and is only rough.", "The change that spin–orbit coupling makes to the gap is from HSE06 made self-consistent with it.", "In our tests on five halides of Tl or Pb, HSE06's gap with the coupling was 0.4 to 1.0 eV narrower than the measured one.", "Coordinates of k are in the reciprocal axes of the conventional cell."], "values": {"band_gap_eV": 3.97, "gap_type": "indirect", "valence_top_at": "near k = (0.12, 0.5, 0.6)", "conduction_bottom_at": "zone-boundary point k = (0, 0, 1.5)", "least_direct_gap_eV": 4.09, "least_direct_gap_at": "zone-boundary point k = (0, 0, 1.5)", "band_gap_with_spin_orbit_eV": 3.91, "least_direct_gap_with_spin_orbit_eV": 4.02}, "structure": {"cell": {"a": 6.131, "c": 17.863}, "sites": [["Tl", "3a", 0, 0, 0], ["Tl", "3a", 0, 0, 0.2087], ["Tl", "3a", 0, 0, 0.4602], ["Te", "3a", 0, 0, 0.7297], ["O", "9b", 0.1566, 0.8434, 0.7752], ["F", "9b", 0.1955, 0.8045, 0.3218]], "relaxed_in": "r²SCAN", "starting_structure": "a calculated one, made by putting other elements into a structure from the Materials Project or the Crystallography Open Database and relaxing it with the learned potential PET-OMat"}, "ground_state": {"method": "r²SCAN", "program": "dft", "energy_above_hull_meV_per_atom": 31, "band_gap_eV": 3.2, "band_gap_with_spin_orbit_eV": 3.14, "magnetic_order": "none"}, "notes_on_the_results": {"notes": ["The remaining notes are on the crystal's structure and ground state.", "The crystal's relaxation began in space group R3 with 10 atoms in the primitive cell, and ended within 0.03 Å of the higher symmetry of space group R3m."]}, "run_times": {"this_property": ["HSE06 single point with band energies, 2 runs (10 atoms): 24 s (25 k-points, bands at 2 k-points) and 27 s (3×3×3 k-mesh, bands at 6 k-points) on 16 vCPUs (Intel Xeon).", "HSE06+SOC single point with band energies (10 atoms, 25 k-points, bands at 2 k-points): 1.9 min on 16 vCPUs (Intel Xeon).", "Together these used 43 vCPU-minutes."]}}